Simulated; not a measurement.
{"formula": "Ni5RuAl6", "space_group": "Cmmm", "property": "relaxed structure and formation energy", "method": {"name": "r²SCAN", "program": "dft", "known_error": "On alloys and other crystals with few anions or none in our tests, it missed measured formation enthalpies by 0.05 eV per atom and volumes by 1.5% on average. Its competing phases and elements may have used any of our builds. Put on one zero, their energies agreed within 0.13 meV per atom in nine of ten, but about one magnetic run in fifty ended in another state."}, "notes": ["A learned potential took the relaxation's first steps, and DFT finished it. No distortion of lower symmetry was looked for, except any that an order of spins or orbitals brings, so the crystal may be unstable against one.", "The hull is built from a list of measured and predicted phases of these elements, in the same method. Most of those were relaxed by a learned potential and then loosely by DFT, which in a few left the potential's cell as it was.", "In our tests the cohesive energies of 22 transition metals missed by 0.4 eV per atom on average, and a compound carries its elements' errors in proportion.", "The states at the Fermi level are averaged over about 0.1 eV.", "A label such as Ni1 counts that element's sites, in the structure's order.", "The formation energy is relative to ferromagnetic fcc Ni, hcp Ru and fcc Al.", "Our list of phases has no other structure of this formula, so none was compared."], "structure": {"cell": {"a": 4.093, "b": 12.3, "c": 5.73}, "sites": [["Ni", "2a", 0, 0, 0], ["Ni", "4i", 0, 0.3314, 0], ["Ni", "4j", 0, 0.3332, 0.5], ["Ru", "2d", 0, 0, 0.5], ["Al", "4l", 0, 0.5, 0.2438], ["Al", "8n", 0, 0.1683, 0.2472]], "relaxed_in": "r²SCAN", "before_relaxation": {"source": "a calculated one from the Alexandria database", "space_group": "Cmmm", "cell": {"a": 4.111, "b": 12.347, "c": 5.846}, "sites": [["Ni", "2a", 0, 0, 0], ["Ni", "4i", 0, 0.3307, 0], ["Ni", "4j", 0, 0.3327, 0.5], ["Ru", "2d", 0, 0, 0.5], ["Al", "4l", 0, 0.5, 0.244], ["Al", "8n", 0, 0.1682, 0.2475]]}}, "values": {"formation_energy_eV_per_atom": -0.685, "energy_above_hull_meV_per_atom": 25, "cohesive_energy_eV_per_atom": 4.94, "band_gap_eV": 0.0, "states_at_fermi_level_per_eV_per_atom": 0.44, "unenhanced_sommerfeld_coefficient_mJ_per_K2_per_mol_of_atoms": 1.04, "density_g_per_cm3": 6.41, "volume_Å3_per_atom": 12.02, "magnetic_order": "none", "dimensions_of_bonding": 3, "is_polar": false, "nearest_neighbours_Å": {"Ni–Al": 2.46, "Ru–Al": 2.52}, "neighbours": {"Ni1": "8 Al (4 at 2.48 and 4 at 2.51 Å), 2 Ru at 2.87 Å and 4 Ni at 2.91 Å", "Ni2": "8 Al (2 at 2.46, 4 at 2.49 and 2 at 2.50 Å) and 6 Ni (2 at 2.86, 2 at 2.87 and 2 at 2.91 Å)", "Ni3": "8 Al (2 at 2.49, 4 at 2.51 and 2 at 2.52 Å), 4 Ni (2 at 2.87 and 2 at 2.89 Å) and 2 Ru at 2.90 Å", "Ru": "8 Al (4 at 2.52 and 4 at 2.53 Å) and 6 Ni (2 at 2.87 and 4 at 2.90 Å)", "Al1": "6 Ni (2 at 2.48, 2 at 2.50 and 2 at 2.52 Å), 2 Ru at 2.52 Å and 6 Al (1 at 2.79, 4 at 2.91 and 1 at 2.94 Å)", "Al2": "7 Ni (1 at 2.46, 3 at 2.49 and 3 at 2.51 Å), 1 Ru at 2.53 Å and 6 Al at 2.83 to 2.91 Å"}, "lowest_mixture_of_other_formulas": [{"formula": "NiAl", "space_group": "Pm-3m", "share_of_atoms": 0.667, "formation_energy_eV_per_atom": -0.676, "structure_is_from": "the Materials Project"}, {"formula": "NiRuAl2", "space_group": "P4/mmm", "share_of_atoms": 0.333, "formation_energy_eV_per_atom": -0.778, "structure_is_from": "OQMD"}], "energy_above_that_mixture_meV_per_atom": 25}, "notes_on_the_results": {"notes": ["No lower state came from starting with parallel or opposed spins."]}, "run_times": {"relaxation_and_ground_state": ["The learned potential PET-OMat, first guess at the structure, which DFT may not use (12 atoms): 9 s on 4 vCPUs (Intel Xeon).", "r²SCAN single point, 9 runs (12 atoms): from 10 s (216 k-points, light settings) to 24 s (216 k-points, spin-polarised, light settings) on 4 vCPUs (AMD EPYC), summing to 2.5 min.", "r²SCAN single point, 4 runs (24 atoms, spin-polarised, light settings): from 16 s (135 k-points) to 19 s (120 k-points) on 16 vCPUs (AMD EPYC), summing to 69 s.", "r²SCAN relaxation, 2 runs (12 atoms): 7 s (270 k-points, 5 steps) and 13 s (576 k-points, 4 steps) on 16 vCPUs (AMD EPYC).", "r²SCAN single point with band energies (12 atoms, 320 k-points, bands at 261 k-points): 9 s on 16 vCPUs (AMD EPYC).", "Together these used 37 vCPU-minutes."]}}